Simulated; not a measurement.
{"series": "Nb through openings in monolayer 1T-HfS₂", "what_changes": "the opening", "about": "These values are gathered from the members' own records, and the series may have further members that aren't given here. A pair of members is compared in the methods that have both. The methods disagree on it if two put it in opposite orders, each by more than any stated margin, and it's otherwise too close to tell if one is within that margin. Signs are counted likewise. A percentage is null where the mean size is within the margin. Agreement between methods doesn't show that they're right.", "quantities": [{"quantity": "the barrier for one neutral atom to pass through, from where it lands on the upper face (0 where it falls into the opening; a low one can hide a deep trap, as it leaves out the energy to get away), in eV", "methods_and_checks": ["Plane-wave PAW DFT in our DFT code, on a neutral, free-standing sheet. r²SCAN+rVV10 (in TaS₂ and NbS₂, rev-vdW-DF2) relaxed the minima and paths, which the learned potential PET-MAD-S 1.6 proposed, and the other functionals are single points at its structures. The barriers are unchecked, as we found no measured one for a metal's passage through a known opening. Against related measurements, mostly on supported sheets or bulk crystals, r²SCAN+rVV10 missed two of our marks. Taking a top under the free atom's energy plus 0.3 eV as passable, it gave 4 of 5 reported outcomes (3 of them inferred with DFT's help), but not the only one that was blocked, Au at bilayer silica. For K on graphene it gave a binding 46% (0.46 eV) stronger, and a height just over 7% lower, than those on graphite, against marks of 25% and 7%. It met our marks on 6 bond lengths in graphene's holes (1.2% off on average; 4 are EXAFS fits of N-doped carbon powders) and on adatoms' sites and magnetism (5 of 6 right, but not Co's site). The search can miss a lower path or minimum. A second one, with other random starts and twice the effort, moved 5 of 58 random cases' barriers by over 0.1 eV: one down by 0.4 eV (53%), and four up by 8 to 14%. Another learned potential led DFT to a barrier over 0.1 eV lower in 2 of 27 (by 4 to 5%), and to such a deeper minimum in 1 of 28 (by 7% of its binding). Cells about twice as large moved 10 barriers by 0.05 eV on average (1.5% of their mean, but 45% of the smallest), and their binding energies by up to 7%, though the cases that depend most on the k-mesh weren't among them. In 4 cases VASP, on the same structures, differed by up to 0.02 eV in the barrier (at most 8%) and up to 0.13 eV in the binding energy (29% of that one)."], "members": [{"member": "no defect", "note": "The finer k-mesh moved r²SCAN+rVV10's binding energy from 4.87 to 4.44 eV, so it probably depends on the cell's size too.", "r²SCAN+rVV10": 3.1, "HSE06+rVV10": 3.17, "rev-vdW-DF2": 2.69, "RPBE": 2.81}, {"member": "one S vacancy in the upper face", "r²SCAN+rVV10": 2.39, "HSE06+rVV10": 2.35, "rev-vdW-DF2": 1.93, "RPBE": 2.12}, {"member": "two S vacancies, one in each face and as close as they can be", "r²SCAN+rVV10": 2.12, "HSE06+rVV10": 2.33, "rev-vdW-DF2": 1.76, "RPBE": 2.11}], "agreement": {"margin": 0.1, "all methods": {"on_each_member's_sign": {"agree": 3, "disagree": 0}, "on_each_pair's_order": {"agree": 2, "disagree": 0, "too_close_to_tell": 1}}, "HSE06+rVV10 against r²SCAN+rVV10": {"on_each_member's_sign": {"agree": 3, "disagree": 0}, "on_each_pair's_order": {"agree": 2, "disagree": 0, "too_close_to_tell": 1}, "mean_difference": 0.08, "mean_absolute_difference_as_percent_of_the_mean_size": 4.2, "mean_absolute_difference_in_changes_between_members_as_percent_of_their_mean_size": 25.5}, "rev-vdW-DF2 against r²SCAN+rVV10": {"on_each_member's_sign": {"agree": 3, "disagree": 0}, "on_each_pair's_order": {"agree": 3, "disagree": 0}, "mean_difference": -0.41, "mean_absolute_difference_as_percent_of_the_mean_size": 16.2, "mean_absolute_difference_in_changes_between_members_as_percent_of_their_mean_size": 10.2}, "RPBE against r²SCAN+rVV10": {"on_each_member's_sign": {"agree": 3, "disagree": 0}, "on_each_pair's_order": {"agree": 2, "disagree": 0, "too_close_to_tell": 1}, "mean_difference": -0.19, "mean_absolute_difference_as_percent_of_the_mean_size": 7.5, "mean_absolute_difference_in_changes_between_members_as_percent_of_their_mean_size": 28.6}}}, {"quantity": "the atom's binding energy in the deepest minimum that was found at the opening with the sheet's atoms in their places, from the free atom (positive where it binds), in eV", "methods_and_checks": ["Plane-wave PAW DFT in our DFT code, on a neutral, free-standing sheet. r²SCAN+rVV10 (in TaS₂ and NbS₂, rev-vdW-DF2) relaxed the minima and paths, which the learned potential PET-MAD-S 1.6 proposed, and the other functionals are single points at its structures. The barriers are unchecked, as we found no measured one for a metal's passage through a known opening. Against related measurements, mostly on supported sheets or bulk crystals, r²SCAN+rVV10 missed two of our marks. Taking a top under the free atom's energy plus 0.3 eV as passable, it gave 4 of 5 reported outcomes (3 of them inferred with DFT's help), but not the only one that was blocked, Au at bilayer silica. For K on graphene it gave a binding 46% (0.46 eV) stronger, and a height just over 7% lower, than those on graphite, against marks of 25% and 7%. It met our marks on 6 bond lengths in graphene's holes (1.2% off on average; 4 are EXAFS fits of N-doped carbon powders) and on adatoms' sites and magnetism (5 of 6 right, but not Co's site). The search can miss a lower path or minimum. A second one, with other random starts and twice the effort, moved 5 of 58 random cases' barriers by over 0.1 eV: one down by 0.4 eV (53%), and four up by 8 to 14%. Another learned potential led DFT to a barrier over 0.1 eV lower in 2 of 27 (by 4 to 5%), and to such a deeper minimum in 1 of 28 (by 7% of its binding). Cells about twice as large moved 10 barriers by 0.05 eV on average (1.5% of their mean, but 45% of the smallest), and their binding energies by up to 7%, though the cases that depend most on the k-mesh weren't among them. In 4 cases VASP, on the same structures, differed by up to 0.02 eV in the barrier (at most 8%) and up to 0.13 eV in the binding energy (29% of that one)."], "members": [{"member": "no defect", "note": "The finer k-mesh moved r²SCAN+rVV10's binding energy from 4.87 to 4.44 eV, so it probably depends on the cell's size too.", "r²SCAN+rVV10": 4.44, "HSE06+rVV10": 4.51, "rev-vdW-DF2": 5.27, "RPBE": 4.33}, {"member": "one S vacancy in the upper face", "r²SCAN+rVV10": 5.07, "HSE06+rVV10": 5.29, "rev-vdW-DF2": 5.63, "RPBE": 4.74}, {"member": "two S vacancies, one in each face and as close as they can be", "r²SCAN+rVV10": 5.28, "HSE06+rVV10": 5.51, "rev-vdW-DF2": 5.73, "RPBE": 4.88}], "agreement": {"margin": 0.1, "all methods": {"on_each_member's_sign": {"agree": 3, "disagree": 0}, "on_each_pair's_order": {"agree": 2, "disagree": 0, "too_close_to_tell": 1}}, "HSE06+rVV10 against r²SCAN+rVV10": {"on_each_member's_sign": {"agree": 3, "disagree": 0}, "on_each_pair's_order": {"agree": 3, "disagree": 0}, "mean_difference": 0.173, "mean_absolute_difference_as_percent_of_the_mean_size": 3.5, "mean_absolute_difference_in_changes_between_members_as_percent_of_their_mean_size": 19.0}, "rev-vdW-DF2 against r²SCAN+rVV10": {"on_each_member's_sign": {"agree": 3, "disagree": 0}, "on_each_pair's_order": {"agree": 2, "disagree": 0, "too_close_to_tell": 1}, "mean_difference": 0.613, "mean_absolute_difference_as_percent_of_the_mean_size": 12.4, "mean_absolute_difference_in_changes_between_members_as_percent_of_their_mean_size": 45.2}, "RPBE against r²SCAN+rVV10": {"on_each_member's_sign": {"agree": 3, "disagree": 0}, "on_each_pair's_order": {"agree": 3, "disagree": 0}, "mean_difference": -0.28, "mean_absolute_difference_as_percent_of_the_mean_size": 5.7, "mean_absolute_difference_in_changes_between_members_as_percent_of_their_mean_size": 34.5}}}]}